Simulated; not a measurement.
{"fragment": "CH2OH", "formula": "CH3O", "covered_by": "Me-amd*, 4 in the cell, or 2.4 a nm²", "abbreviations": {"Me-amd": "N,N'-dimethylacetamidinate, C4H9N2"}, "face": "Ru(10-15)", "about": "Part of a network of reactions for the thermal atomic layer deposition of Ru on itself. The slab was cut from the crystal at rev-vdW-DF2's lattice (a = 2.711, c = 4.276 Å), and is 7.2 Å thick, with its lowest 50% of atoms held. It has narrow (0001) terraces, between steps of both close-packed sorts. In rev-vdW-DF2's tests of this slab with Cl, CO and an adatom, a finer k-mesh than the energies' moved an energy of adsorption by up to 0.01 eV (0.6%), a wider cell (where the site was the same) by 0.01 eV (0.6%), and more held layers by 0.13 eV (7.0%), where the percentages are of those energies' mean size.", "method": "Plane-wave PAW DFT in our DFT code. rev-vdW-DF2 made the structures and vibrations, from starts that learned potentials proposed, and r²SCAN+rVV10, optB88-vdW and RPBE are single points on those structures. optB88-vdW is close kin to rev-vdW-DF2, so their agreement shows little. RPBE has no dispersion, so it binds large fragments too weakly, to the slab and to each other. A star marks what is adsorbed. Energies are electronic, with no zero-point energy unless they say so. PET-MAD ran with D3 dispersion. The slab is Ru100, with its lowest 50 atoms held, in a cell of 1.69 nm² by 25 Å, with a dipole correction. Its k-mesh is 2×2 shifted for structures and 2×2 shifted for energies, which are extrapolated from a Gaussian smearing of 0.2 eV. Each energy had a search for lower electronic states. rev-vdW-DF2's also tested for a magnet, and the other methods have spin only where it found one. In a bond or a structure the slab's atoms are marked (s) and the layer's (l), and z is from the slab's highest atom under the layer alone. Atoms count as bonded within 1.22 times the sum of their covalent radii plus 0.1 Å, and hollows of different stacking aren't told apart. Wavenumbers are with the slab held still, so by the reduced mass the stretch of a bond to one of its atoms is too low, by up to about half where that atom is much the lighter. The layer is held still too, so the stretch of a heavy atom's bond to one of its light atoms can be several times too low. The layer's copies are spectators, and whatever the equation names is added to them. Every structure has that same count, which stay whole on the slab but are arranged anew, and its energy is taken against the layer alone, as its own search arranged it, which needn't be the lowest way. What is added can squeeze the spectators into the rest of a small cell, which can cost more than on a wide face at this coverage. Only a metal atom that is added, bare or in a complex, may bond to spectators, and not if one of its ligands is their like. Any other bond to one counts as another species, and so as another step. Whether such a layer would form, or last at a process's temperature, isn't tested here.", "the_layer_alone_in_rev-vdW-DF2": {"copies_by_their_bonds": {"N to 1 Ru (×2)": 4}}, "known_errors": ["Against 9 binding energies of H, O and small molecules on Ru, Rh and Ir, derived from measurements, the mean absolute error was 0.33 eV (29% of the mean size) in rev-vdW-DF2, 0.49 (43%) in r²SCAN+rVV10, 0.33 (29%) in optB88-vdW and 0.29 (25%) in RPBE. In rev-vdW-DF2, all of them were too strong. RPBE's error is mostly that of NH₃ and two alkanes, which it binds too weakly or not at all. In rev-vdW-DF2, 7 differences between them of over 0.2 eV (0.61 on average) were 25% off, and 100% had the right sign. So rev-vdW-DF2 missed our pass mark (0.2 eV and 25%, with differences under 50% off and 85% right in sign). Trends between faces are barely tested. No measured case had a halogen, a precursor or a large ligand, or was on Mo or a compound.", "That check is of clean faces. Among spectators only two values were checked, water's binding among O on Ru and CO's barrier to burning among O on Rh (with 0.44 of a layer, against the measured 0.5), and the mean absolute error was 0.18 eV (20% of the mean size) in rev-vdW-DF2, 0.33 (37%) in r²SCAN+rVV10, 0.18 (21%) in optB88-vdW and 0.27 (30%) in RPBE. These are too few for a pass.", "A lower arrangement may exist. A fragment that is no step's reactant has seldom had such a start.", "Of 161 random states and tops on covered faces, a search twice as long from another seed found one lower by over 0.1 eV for 29 (18%), by 1.12 eV at most, and only a higher one for 25. It found one for 1 of the 2 that had none.", "In 14 random cases with no spin in the narrower cells, VASP's r²SCAN+rVV10 gave the saddles' heights over their two ends within 0.008 eV of this program's on average (1.0% of their mean size), and 0.04 eV at worst."], "search": "The learned potential PET-MAD relaxed 66 starts, and then 32 changes to the lowest. Some were set aside, as a spectator broke up (9 starts). Another learned potential relaxed the lowest again. DFT relaxed 4 of the proposed structures.", "reaction": "CH4(g) + H2O(g) → CH2OH* + 1.5 H2(g)", "its_energy_eV": {"covered": {"rev-vdW-DF2": 0.86, "r²SCAN+rVV10": 0.84, "optB88-vdW": 0.8, "RPBE": 2.05, "range": "1.25 eV, 110% of their mean size (0.06 eV without RPBE)", "signs": "agree"}, "clean": {"rev-vdW-DF2": 0.36, "r²SCAN+rVV10": 0.32, "optB88-vdW": 0.35, "RPBE": 1.15}}, "rise_from_the_clean_face_eV": {"rev-vdW-DF2": 0.5, "r²SCAN+rVV10": 0.52, "optB88-vdW": 0.46, "RPBE": 0.9, "range": "0.44 eV, 74% of their mean size (0.06 eV without RPBE)", "signs": "agree"}, "in_rev-vdW-DF2": {"bonded": "C to 1 Ru; O to 1 Ru", "bonded_on_the_clean_face": "C to 1 Ru; O to 1 Ru", "bonds_to_the_slab_Å": {"C1–Ru(s)": [2.14], "O4–Ru(s)": [2.25]}, "own_bonds_Å": {"C1–H2": 1.1, "C1–H3": 1.1, "C1–O4": 1.47, "O4–H5": 0.99}, "bader_charge_e": -0.3, "bader_charges_e": {"C1": 0.19, "H2": 0.01, "H3": 0.0, "O4": -1.03, "H5": 0.54}, "work_function_eV": {"the_layer_alone": 2.95, "with_it": 2.97}, "wavenumbers_cm-1": "124 150 188 300 452 577 608 832 1057 1131 1263 1377 2906 2970 3309", "to_the_nearest_spectators_Å": ["H2–H(l) 2.37", "C1–H(l) 2.46", "H5–N(l) 2.78"], "structure_Å": "C1 0.00 0.00 1.54; H2 -0.76 0.23 2.31; H3 0.77 -0.67 1.96; O4 0.62 1.30 1.23; H5 1.59 1.17 1.06; Ru(s) -1.02 -0.81 -0.16; Ru(s) 0.12 1.37 -0.96; H(l) -2.92 -0.05 3.23; H(l) -1.48 -1.96 1.72; N(l) 3.22 3.21 2.03"}, "notes": ["Some of the clean face's values are from a cell of another width."], "run_times": ["a search for a fragment's layers with the learned potential PET-MAD (220 atoms): 7,335 s on 16 vCPUs (AMD EPYC).", "anneals by molecular dynamics, and relaxations with a learned potential, and not DFT (160 atoms): 135 s on one shared H100.", "relaxations with a learned potential, and not DFT, 2 runs (160 to 165 atoms): 3 s each on one shared H100.", "rev-vdW-DF2 relaxation of a slab in our DFT code, 8 runs (160 to 165 atoms): 404 to 1,105 s each on 16 vCPUs (AMD EPYC, Intel Xeon).", "rev-vdW-DF2 single point on a slab in our DFT code, with a search for lower electronic states, 3 runs (160 to 165 atoms): 194 to 777 s each on 16 vCPUs (AMD EPYC, Intel Xeon).", "a search for a fragment's poses with the learned potential PET-MAD (105 atoms): 247 s on 16 vCPUs (AMD EPYC).", "a search for a fragment's poses among spectators with the learned potential PET-MAD (165 atoms): 1,671 s on 16 vCPUs (Intel Xeon).", "r²SCAN+rVV10 single point on a slab in our DFT code, with a search for lower electronic states, 2 runs (160 to 165 atoms): 304 to 316 s each on 16 vCPUs (AMD EPYC).", "optB88-vdW single point on a slab in our DFT code, with a search for lower electronic states, 2 runs (160 to 165 atoms): 80 to 232 s each on 16 vCPUs (AMD EPYC, Intel Xeon).", "RPBE single point on a slab in our DFT code, with a search for lower electronic states, 2 runs (160 to 165 atoms): 51 to 204 s each on 16 vCPUs (AMD EPYC, Intel Xeon).", "rev-vdW-DF2 force constants of an adsorbate by finite differences in our DFT code (165 atoms): 1,166 s on 16 vCPUs (AMD EPYC)."]}